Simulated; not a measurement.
{"fragment": "HCl", "formula": "HCl", "face": "Rh(111)", "about": "Part of a network of reactions for the thermal atomic layer deposition of Rh on itself. The slab was cut from the crystal at rev-vdW-DF2's lattice (a = 3.811 Å), and is 6.6 Å thick, with its lowest 50% of atoms held. In rev-vdW-DF2's tests of this slab with Cl, CO and an adatom, a finer k-mesh than the energies' moved an energy of adsorption by up to 0.01 eV (0.6%), a wider cell (where the site was the same) by 0.04 eV (2.1%), and more held layers by 0.06 eV (3.0%), where the percentages are of those energies' mean size. The clean slab has no moment in rev-vdW-DF2, but r²SCAN+rVV10 has a magnetic state that is 3 meV an atom lower, which isn't used.", "method": "Plane-wave PAW DFT. rev-vdW-DF2 made the structures and vibrations, from starts that learned potentials proposed, and r²SCAN+rVV10, optB88-vdW and RPBE are single points on those structures. optB88-vdW is close kin to rev-vdW-DF2, so their agreement shows little, and RPBE has no dispersion, so it binds large fragments too weakly. A star marks what is adsorbed. Each fragment is alone in its cell on a clean face, where a film that grows is crowded and rough. Energies are electronic, with no zero-point energy unless they say so. The slab is Rh64, with its lowest 32 atoms held, in a cell of 1.01 nm² by 25 Å, with a dipole correction. Its k-mesh is 2×2 shifted for structures and 3×3 shifted for energies, which are extrapolated from a Gaussian smearing of 0.2 eV. Each energy had a search for lower electronic states. rev-vdW-DF2's also tested for a magnet, and the other methods have spin only where it found one. Free molecules and solids were relaxed in rev-vdW-DF2 too, in cells and meshes of their own, and each method has one cutoff for them and the slab. Atoms count as bonded within 1.22 times the sum of their covalent radii plus 0.1 Å, and hollows of different stacking aren't told apart. Wavenumbers are with the slab held still, so by the reduced mass the stretch of a bond to one of its atoms is too low, by up to about half where that atom is much the lighter.", "search": "The learned potential PET-MAD relaxed 32 starts, which were made by docking it at random sites. It then tried 16 changes to the lowest. Another learned potential relaxed 48 more starts. DFT relaxed 4 of the proposed structures.", "known_errors": ["Against 9 binding energies of H, O and small molecules on Ru, Rh and Ir, derived from measurements, the mean absolute error was 0.33 eV (29% of the mean size) in rev-vdW-DF2, 0.49 (43%) in r²SCAN+rVV10, 0.33 (29%) in optB88-vdW and 0.29 (25%) in RPBE. In rev-vdW-DF2, all of them were too strong. RPBE's error is mostly that of NH₃ and two alkanes, which it binds too weakly or not at all. In rev-vdW-DF2, 7 differences between them of over 0.2 eV (0.61 on average) were 25% off, and 100% had the right sign. So rev-vdW-DF2 missed our pass mark (0.2 eV and 25%, with differences under 50% off and 85% right in sign). Trends between faces are barely tested. No measured case had a halogen, a precursor or a large ligand, or was on Mo or a compound.", "A random 75 early fragments were searched again, about three times as hard and from another seed. In rev-vdW-DF2 that found a state over 0.1 eV lower (3% of a mean formation energy) in 6 of them, by at most 0.8 eV. The larger ones among them had had about 50 to 65 starts on PET-MAD, where later ones have 112."], "first_starts_that_became_something_else_on_PET-MAD": {"Cl* + H*": 31}, "adsorption_energy_eV": {"reaction": "HCl(g) → HCl*", "rev-vdW-DF2": -0.33, "r²SCAN+rVV10": -0.44, "optB88-vdW": -0.34, "RPBE": 0.16, "range": "0.60 eV, 189% of their mean size (0.11 eV without RPBE)", "signs": "differ, but only by RPBE's"}, "desorption": {"about": "Whole, by detailed balance with an ideal gas, assuming that every collision sticks with no barrier, on 15 sites a nm². It may react sooner. The adsorbate's atoms vibrate harmonically on a rigid slab, with imaginary modes and those under 50 cm⁻¹ raised to that, which understates the entropy of what is loosely bound.", "°C": [200, 300, 400], "rev-vdW-DF2_zero_point_change_on_adsorbing_eV": 0.02, "free_energy_of_adsorption_at_10_Pa_eV": {"rev-vdW-DF2": [0.61, 0.8, 0.98], "r²SCAN+rVV10": [0.49, 0.68, 0.86], "optB88-vdW": [0.59, 0.78, 0.96]}, "log10_rate_constant_per_s": {"rev-vdW-DF2": [10.6, 11.1, 11.4], "r²SCAN+rVV10": [9.4, 10.0, 10.5], "optB88-vdW": [10.5, 10.9, 11.3], "range": [1.2, 1.1, 0.9]}, "unbound_at_this_structure_or_too_weakly_bound_for_a_rate_in": ["RPBE"]}, "in_rev-vdW-DF2": {"bonded": "Cl to 1 Rh", "bonds_to_the_slab_Å": {"Cl1–Rh(s)": [2.55]}, "own_bonds_Å": {"Cl1–H2": 1.31}, "bader_charge_e": 0.06, "bader_charges_e": {"Cl1": -0.24, "H2": 0.3}, "work_function_eV": {"clean": 5.43, "with_it": 5.02}, "d_band_centre_of_the_bonded_atoms_when_clean_eV": -1.77, "largest_move_of_a_slab_atom_Å": 0.07, "wavenumbers_cm-1": "32 46 73 113 270 2612", "structure_Å": "Cl1 0.00 0.00 2.62; H2 -1.29 -0.21 2.58; Rh(s) 0.13 0.00 0.07"}, "run_times": ["a search for a fragment's poses with the learned potential PET-MAD (66 atoms): 140 s on 16 vCPUs (AMD EPYC).", "relaxations with a learned potential, and not DFT (66 atoms): 7 s on one shared H100.", "rev-vdW-DF2 relaxation of a slab, 5 runs (64 to 66 atoms): 27 to 191 s each on 16 vCPUs (AMD EPYC).", "rev-vdW-DF2 single point on a slab, with a search for lower electronic states, 3 runs (64 to 66 atoms): 18 to 247 s each on 16 vCPUs (AMD EPYC).", "r²SCAN+rVV10 single point on a slab, with a search for lower electronic states, 2 runs (64 to 66 atoms): 101 to 118 s each on 16 vCPUs (AMD EPYC).", "optB88-vdW single point on a slab, with a search for lower electronic states, 2 runs (64 to 66 atoms): 40 to 41 s each on 16 vCPUs (AMD EPYC).", "RPBE single point on a slab, with a search for lower electronic states, 2 runs (64 to 66 atoms): 29 to 31 s each on 16 vCPUs (AMD EPYC).", "rev-vdW-DF2 force constants of an adsorbate by finite differences in the DFT code (66 atoms): 131 s on 16 vCPUs (AMD EPYC)."]}